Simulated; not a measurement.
{"formula": "CaLaZn10", "space_group": "Pmmm", "property": "optical response and colour of a metal", "method": {"name": "r²SCAN", "program": "dft", "known_error": "In our tests on 21 metals, its reflectance near 633 nm missed the measured one by 4 percentage points in the median, but by 19 to 28 in copper, TiN and AuAl₂, and in an earlier test by 38 in VN."}, "notes": ["The spectrum is that of independent particles, without local fields or spin–orbit coupling. The free electrons' damping isn't calculated, but taken as 0.1 eV. The transitions between bands are smeared by 0.1 eV, and their lifetimes, which would smooth peaks and dips, are left out.", "A reflectance is a flat surface's at normal incidence, and the colour is that of its mirror reflection in daylight. They and ε are means over polarisations. The film is free-standing and has that mean ε, and the sunlight is AM1.5G. The sphere is far smaller than the wavelength, and a value for a range is a mean over photon energy.", "r²SCAN misplaces the f levels of La, so the transitions from or to them are unreliable.", "The lowest plasmon is taken as the first energy at which ε₁ rises through zero with an ε₂ under 2, or under 5 if that zero is sharp. The strongest peak of energy loss can lie far higher. Over 8 eV ε₁ often grazes zero, so the plasmon can be many eV wide, and another zero could have counted. Its energy hasn't been tested against measurement."], "structure": {"cell": {"a": 4.194, "b": 5.361, "c": 9.32}, "sites": [["Ca", "1a", 0, 0, 0], ["La", "1g", 0, 0.5, 0.5], ["Zn", "1d", 0.5, 0, 0.5], ["Zn", "1f", 0.5, 0.5, 0], ["Zn", "2q", 0, 0, 0.3234], ["Zn", "2r", 0, 0.5, 0.1588], ["Zn", "4v", 0.5, 0.2518, 0.2509]], "relaxed_in": "r²SCAN", "starting_structure": "a calculated one from the Alexandria database"}, "values": {"unscreened_plasma_energy_of_free_electrons_eV": 4.78, "least_unscreened_plasma_energy_over_polarisations_eV": 3.82, "polarisation_of_plasmon_and_onset": "along a", "lowest_plasmon_eV": 11.49, "interband_onset_eV": null, "reflectance_percent": {"450 nm": 65, "550 nm": 61, "633 nm": 61, "650 nm": 61}, "permittivity_at_633_nm": {"ε1": -4.2, "ε2": 25}, "interband_ε2": {"0.5 eV": 89, "0.75 eV": 46, "1 eV": 27, "1.25 eV": 24, "1.5 eV": 28, "2 eV": 25, "3 eV": 13, "5 eV": 5.7}, "plasmonic_quality_−ε1/ε2_at_633_nm": 0.16, "colour_CIELAB": {"L*": 83, "a*": -2, "b*": -3, "C*": 3}, "sunlight_absorbed_by_an_opaque_piece_percent": 35, "daylight_through_a_10_nm_film_percent": 16, "width_of_hyperbolic_range_eV": 0.0, "absorption_of_a_small_sphere_in_water_um2_per_um3": {"400 to 700 nm": 13, "700 to 1350 nm": 4.9}, "mean_interband_ε2_from_800_to_2500_nm": 38}, "ground_state": {"method": "r²SCAN", "program": "dft", "energy_above_hull_meV_per_atom": 1, "magnetic_order": "none"}, "notes_on_the_results": {"notes": ["The free electrons' plasma energy is 4.78 eV (5.8 along a, 4.5 along b and 3.8 along c). The plasmon is given for light polarised along a, where the crystal conducts best. That polarisation's ε₁ first rises through zero at 1.49 eV, but with an ε₂ of 23 that is too damped to count as a plasmon. The lowest zero that is sharp, or has little loss, is the plasmon at 11.49 eV.", "Up to 8 eV, the mean ε₂ of the transitions between bands has a local peak of 30 at 1.6 eV. For light polarised along a, the ε₂ of the transitions between bands is already over 1 at 0.3 eV, the lowest energy that is looked at, so no onset is given. A clear window, in which it stays under 1 just above the plasmon, is looked for only where the plasmon lies under 5 eV.", "The absorption of a small sphere of it in water has no strong, clear peak between 0.5 and 5 eV, but rises to 83 μm² per μm³ by 5 eV. The sphere's plasmon needs ε₁ near −3.5 and a small ε₂.", "From 1.50 eV to 1.75 eV, ε₁ is negative for one polarisation and positive for another, and that is the widest of several such stretches. But to count as hyperbolic it has to be larger in size than ε₂ in both, and no such range is 0.05 eV wide. Within that stretch it comes nearest at 1.64 eV, where ε is 2.8 + 27i along a, −3.8 + 32i along b and −0.55 + 33i along c."]}, "run_times": {"this_property": ["r²SCAN single point with independent-particle optics (12 atoms, 288 k-points, 144-point k-mesh for the optics, 151 bands, k·p interpolation between the k-points): 2.2 min on 4 vCPUs (AMD EPYC)."]}}